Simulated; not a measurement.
{"formula": "BiZn2O2(PO4)", "space_group": "Pnma", "property": "barrier to an ion's migration", "of": {"ion": "Zn", "charge": 2, "mechanism": "vacancy", "path": "the easiest"}, "method": {"name": "HSE06 in a supercell, on paths from nudged elastic bands in the learned potential PET-MAD", "program": "The DFT code, with UPET 0.3.1 and ASE 3.30 for the paths", "known_error": "In our tests on 21 barriers of charged defects in insulators, nearly all of them vacancies, HSE06 missed the measured one by 0.16 eV on average and was too low in 17, where r²SCAN missed by 0.13 eV."}, "notes": ["The barrier is the least energy, above the lowest form of one isolated vacancy, at which the hops that were found join into an endless path. The energy to make the vacancy, its binding to other defects, and zero-point motion are left out.", "The supercell has 80 atoms and repeats every 9.4 Å, with the crystal's lattice held. The vacancy is made by removing Zn²⁺, against a uniform background charge, so no polaron goes with it. The lattice is r²SCAN's, and HSE06's own could give another barrier. The potential has no notion of charge, so its own energies may be those of another charge.", "The potential's own figures and the size corrections come from structures that the learned potential PET-MAD relaxed and DFT didn't. The potential was trained on r²SCAN, and has no notion of charge.", "Each energy has its own size correction, for the strain between the defect and its periodic copies, which the potential finds in a cell of 320 atoms. By a sum over point charges, the charge's interaction with its copies makes the barrier too high by about 0.4 eV divided by the static permittivity, which wasn't calculated.", "HSE06 samples the supercell's whole zone with one special k-point.", "An element's sites are numbered in the order in which the structure lists them.", "The search follows a limited number of forms and hops, and can miss a lower path.", "Fixed settings of the search for hops, unless a run says otherwise: BFGS relaxes the defect's forms to 0.015 eV/Å or for 150 steps, whichever comes first. Each hop is first relaxed halfway along, in up to 5 of the roomiest ways past the atoms in between. Only hops that may bear on a barrier, and a few more, get a band, by one of those ways. Another way gets one only if its middle lies below that band's top, so a lower way can be missed. A band starts with 5 to 9 images between its ends, and has springs of 1 eV/Å² and the improved tangent. FIRE moves it to 0.3 eV/Å or for 25 steps, and then, with its top image climbing and looser limits for the others, to 0.04 eV/Å or for 80 steps. A band that passes a resting place is split there. A top image that hasn't settled is then moved on its own, by BFGS. A hop is given up if its ends relax to other places, if over 0.12 eV/Å is left on its top image, or if an atom jumps over 2.2 Å between images. In a larger cell BFGS relaxes each form and saddle to 0.01 eV/Å or for 110 steps, with a saddle kept from moving along its unstable mode, or along its band if none is found. It counts as lost there if its fastest atom's distance to one of its 4 nearest neighbours changes by over 0.3 Å. Any band still running 120 minutes into the search is stopped, and so is any relaxation at 180 minutes.", "Fixed settings of the denser bands in PET-MAD: up to 12 hops that still have no saddle, and may decide the easiest path or the barrier that was asked for, get such bands from two starts, and keep the lower. Those have 7 to 35 images between their ends, whatever number the run has set, and springs of 5 eV/Å². FIRE moves them whole for up to 250 steps, and only then do their top images climb, by BFGS. They are given up 220 minutes into the search, and in this potential the search's other two limits on time are 180 minutes longer than usual.", "Fixed settings of DFT's correction of a hop: it takes up to 10 quasi-Newton steps, which start from the potential's force constants and move no atom over 0.2 Å. They end once the next is predicted to change the energy by under 0.02 eV, or 0.06 after the last that is allowed, and that change is added. A saddle whose first forces reach 0.15 eV/Å (rms) is also tested by a step off it, if any step is left. HSE06 takes its own such steps after the semilocal functional's, from that one's geometry and force constants wherever it has settled the cell.", "The values leave out spin–orbit coupling.", "The remaining notes are on the crystal's structure and ground state.", "With spin–orbit coupling a gap in r²SCAN is usually too narrow, so it needn't be nearer the real one than the gap without."], "caution": "The crystal's structure or ground state is in some doubt; see the notes after the results.", "structure": {"cell": {"a": 11.909, "b": 5.282, "c": 7.805}, "sites": [["Bi", "4c", 0.0994, 0.25, 0.0137], ["Zn", "4c", 0.3983, 0.25, 0.1938], ["Zn", "4c", 0.4083, 0.25, 0.7996], ["P", "4c", 0.1984, 0.25, 0.4744], ["O", "4c", 0.2449, 0.25, 0.2907], ["O", "4c", 0.293, 0.25, 0.6062], ["O", "8d", 0.0057, 0.5027, 0.8277], ["O", "8d", 0.1259, 0.0067, 0.494]], "relaxed_in": "r²SCAN", "starting_structure": "a calculated one from the Materials Project"}, "values": {"barrier_eV": 1.13, "path_crosses_the_crystal": "along b", "hops_calculated_in_DFT": [{"between": "Zn2 and Zn1", "length_Å": 3.5, "saddle_above_the_lowest_form_eV": 1.13}], "neighbours_of_the_moving_ion": {"at_the_limiting_saddle": "3 O at 1.80 to 1.92 Å", "nearest_other_atom_there": "P at 2.98 Å", "nearest_O_there_had_they_not_moved": "1.45 to 1.97 Å", "nearest_O_when_it_is_on_its_lattice_site": "5 at 1.98 to 2.09 Å"}, "size_correction_in_the_barrier_eV": 0.12, "by_the_learned_potential_alone": {"barrier_eV": 1.01, "energies_along_the_limiting_hop_without_size_correction_eV": [0.0, 0.18, 0.49, 0.86, 0.89, 0.5, 0.36, 0.43, 0.46, 0.45, 0.45], "limiting_hop_bows_by_Å": 0.5}}, "ground_state": {"method": "r²SCAN", "program": "dft", "energy_above_hull_meV_per_atom": 11, "magnetic_order": "none"}, "notes_on_the_results": {"notes": ["As the potential relaxes it, without DFT, the vacancy is lowest at Zn2. It is 0.51 eV higher at Zn1.", "In the potential, and before any correction for the cell's size, the limiting hop has a resting place on the way, 0.53 eV below the saddle.", "For comparison, r²SCAN by the DFT code puts the limiting saddle 1.14 eV above the same form of the vacancy, with the same correction for the cell's size, where HSE06 has 1.13.", "On the vacancy as r²SCAN had relaxed it, HSE06 found forces of 0.25 eV/Å (rms), and took 1 step, which moved atoms by up to 0.03 Å. On the saddle as r²SCAN had relaxed it, HSE06 found forces of 0.26 eV/Å (rms), and took 1 step, which moved atoms by up to 0.05 Å.", "Of 15 candidate hops, the potential has a finished band for 7. With no correction for the cell's size, it has the limiting hop's top at 0.89 eV. The lowest hops that this calculation left to the potential are one from Zn2 to Zn1, of 3.08 Å along c, with its top at 1.26 eV; one from Zn2 to Zn2, of 4.64 Å, at 2.17 eV; one from Zn2 to Zn1, of 4.58 Å, at 2.63 eV. Those with no finished band include one from Zn2 to Zn1, of 6.11 Å, whose roughly relaxed middle lies at 3.10 eV.", "HSE06's barrier was sought only for the easiest path. In the semilocal functional, the easiest path takes 1.14 eV, and joining hops into one network in all three directions takes 2.65 eV without a size correction, by a calculation that rests partly on structures which only the potential relaxed.", "In the supercell the potential has 0.89 eV for the saddle that limits its own easiest path, and on the same structures, with no atom moved, a second potential, PET-OMat, has 1.07 eV.", "The remaining notes are on the crystal's structure and ground state.", "The ground state's band edges weren't searched for again with spin–orbit coupling, so its gap with that may be too wide.", "Without spin–orbit coupling, a wide gap in r²SCAN of an oxide of Bi is typically within about 10% of the measured edge of absorption."]}, "run_times": {"this_property": ["HSE06 single point, 6 runs: from 14 s (40 atoms, 6 k-points) to 55 s (79 atoms, 1 k-point, charged cell) on 16 vCPUs (AMD EPYC), summing to 4.3 min.", "r²SCAN single point, 5 runs: from 10 s (40 atoms, 6 k-points) to 24 s (79 atoms, 1 k-point, charged cell) on 4 vCPUs (AMD EPYC), summing to 96 s.", "The learned potential PET-MAD, relaxations and nudged elastic bands for a vacancy's hops, then single points of the smaller cell in PET-OMat (79 atoms, at least 7 paths, minima and saddles relaxed again with 319 atoms): 51 min on 16 vCPUs (AMD EPYC).", "The learned potential PET-MAD, finite-difference Hessian to precondition DFT's steps, 2 runs (79 atoms): 87 to 94 s each on 4 vCPUs (AMD EPYC).", "Together these used 15 vCPU-hours."]}}